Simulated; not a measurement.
{"formula": "CsRbVSe3", "space_group": "C2/m", "property": "Bader charges", "method": {"name": "r²SCAN+rVV10, with Bader's analysis of the density", "program": "our DFT code", "known_error": "In our tests on over 100 crystals, our DFT code's and VASP's mean charges of an element differed by 0.01 e in the median, and by about 0.3 e at most, in perchlorates, where our DFT code's match a calculation with all the electrons."}, "notes": ["A Bader charge is not an oxidation state: in a salt it's usually smaller, and in an alloy it also counts how the atoms share the space.", "Our own script averages the atoms' charges, and gives any maximum of the density on a bond between two like atoms of a non-metal or metalloid to those atoms.", "The remaining notes are on the crystal's structure and ground state.", "Without a U, the gap in r²SCAN+rVV10 of a compound with moments on an open d shell can be several times too narrow.", "r²SCAN+rVV10 can choose the wrong magnetic order, or give one to a crystal that really has none."], "structure": {"cell": {"a": 13.909, "b": 7.296, "c": 10.139, "beta": 126.08}, "sites": [["Cs", "4i", 0.2065, 0, 0.8219], ["Rb", "4i", 0.4159, 0, 0.6446], ["V", "4i", 0.1096, 0, 0.1704], ["Se", "4g", 0, 0.2538, 0], ["Se", "4i", 0.1099, 0, 0.3943], ["Se", "4i", 0.2975, 0, 0.2379]], "relaxed_in": "r²SCAN+rVV10", "starting_structure": "a calculated one from the Open Quantum Materials Database"}, "values": {"mean_charges_e": {"Cs": 0.8, "Rb": 0.82, "V": 1.38, "Se": -1.0}, "mean_basin_volumes_Å3": {"Cs": 39.6, "Rb": 29.2, "V": 11.6, "Se": 42.3}}, "ground_state": {"method": "r²SCAN+rVV10", "program": "our DFT code", "energy_above_hull_meV_per_atom": 9, "magnetic_order": "antiferromagnetic"}, "run_times": {"this_property": ["Our DFT code, r²SCAN+rVV10 single point with Bader charges (24 atoms, 64 k-points, spin-polarised): 5.2 min on 16 vCPUs (Intel Xeon)."]}}